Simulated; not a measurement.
{"formula": "CaZnSi", "space_group": "P6_3/mmc", "property": "optical response and colour of a metal", "method": {"name": "r²SCAN", "program": "dft", "known_error": "In our tests on 21 metals, its reflectance near 633 nm missed the measured one by 4 percentage points in the median, but by 19 to 28 in copper, TiN and AuAl₂, and in an earlier test by 38 in VN."}, "notes": ["The spectrum is that of independent particles, without local fields or spin–orbit coupling. The free electrons' damping isn't calculated, but taken as 0.1 eV. The transitions between bands are smeared by 0.1 eV, and their lifetimes, which would smooth peaks and dips, are left out.", "A reflectance is a flat surface's at normal incidence, and the colour is that of its mirror reflection in daylight. They and ε are means over polarisations. The film is free-standing and has that mean ε, and the sunlight is AM1.5G. The sphere is far smaller than the wavelength, and a value for a range is a mean over photon energy. The dip is the lowest clear local minimum from 390 to 750 nm, and its place is only rough.", "The lowest plasmon is taken as the first energy at which ε₁ rises through zero with an ε₂ under 2, or under 5 if that zero is sharp. The strongest peak of energy loss can lie far higher. Over 8 eV ε₁ often grazes zero, so the plasmon can be many eV wide, and another zero could have counted. Its energy hasn't been tested against measurement."], "caution": "The crystal's structure or ground state is in some doubt; see the notes after the results.", "values": {"unscreened_plasma_energy_of_free_electrons_eV": 1.56, "least_unscreened_plasma_energy_over_polarisations_eV": 1.22, "polarisation_of_plasmon_and_onset": "across c", "lowest_plasmon_eV": 13.7, "interband_onset_eV": null, "reflectance_percent": {"450 nm": 44, "550 nm": 58, "633 nm": 58, "650 nm": 56}, "permittivity_at_633_nm": {"ε1": 15, "ε2": 26}, "dip_in_reflectance": {"wavelength_nm": 740, "reflectance_percent": 46}, "interband_ε2": {"0.5 eV": 1.2, "0.75 eV": 0.07, "1 eV": 0.2, "1.25 eV": 30, "1.5 eV": 23, "2 eV": 28, "3 eV": 9.2, "5 eV": 7.8}, "colour_CIELAB": {"L*": 80, "a*": -4, "b*": 12, "C*": 13}, "sunlight_absorbed_by_an_opaque_piece_percent": 50, "daylight_through_a_10_nm_film_percent": 18, "width_of_hyperbolic_range_eV": 0.0, "absorption_of_a_small_sphere_in_water_um2_per_um3": {"400 to 700 nm": 17, "700 to 1350 nm": 2.6}, "mean_interband_ε2_from_800_to_2500_nm": 11}, "structure": {"cell": {"a": 4.195, "c": 8.285}, "sites": [["Ca", "2a", 0, 0, 0], ["Zn", "2c", "1/3", "2/3", 0.25], ["Si", "2d", "1/3", "2/3", 0.75]], "relaxed_in": "r²SCAN", "starting_structure": "a calculated one from the Open Quantum Materials Database"}, "ground_state": {"method": "r²SCAN", "program": "dft", "energy_above_hull_meV_per_atom": 0, "magnetic_order": "none"}, "notes_on_the_results": {"notes": ["The free electrons' plasma energy is 1.56 eV (1.7 across c and 1.2 along c). The plasmon is given for light polarised across c, where the crystal conducts best. That polarisation's ε₁ first rises through zero at 0.44 eV, but with an ε₂ of 7.3 that is too damped to count as a plasmon. The lowest zero that is sharp, or has little loss, is the plasmon at 13.70 eV.", "Up to 8 eV, the mean ε₂ of the transitions between bands has local peaks of 34 at 1.4 eV, 28 at 2.1 eV and 14 at 3.7 eV. For light polarised across c, the ε₂ of the transitions between bands is already over 1 at 0.3 eV, the lowest energy that is looked at, so no onset is given. But it falls under 1 higher up. Counting only energies below 5 eV, it stays there longest from 0.54 eV, and that stretch ends at 1.08 eV. A clear window, in which it stays under 1 just above the plasmon, is looked for only where the plasmon lies under 5 eV.", "At 633 nm, by axis, ε is 27 + 31i across c and −6.6 + 18i along c. Depending on the polarisation, it reflects 56% across c and 60% along c, a contrast of 4 points.", "Between 0.5 and 5 eV, a small sphere of it in water absorbs with its most prominent peak at 3.20 eV, where its cross-section for each volume is 27 μm² per μm³ and ε is 1.3 + 10i for the polarisation that absorbs most. By 5 eV that cross-section has risen further, to 59. The sphere's plasmon needs ε₁ near −3.5 and a small ε₂.", "From 3.75 eV to 5.39 eV, ε₁ is negative for one polarisation and positive for another, and that is the widest of several such stretches. But to count as hyperbolic it has to be larger in size than ε₂ in both, and no such range is 0.05 eV wide. Within that stretch it comes nearest at 4.19 eV, where ε is −5.2 + 13i across c and 2.8 + 6.8i along c.", "The remaining notes are on the crystal's structure and ground state.", "The crystal's relaxation began in space group P6_3mc with 6 atoms in the primitive cell, and ended within 0.03 Å of the higher symmetry of space group P6_3/mmc.", "Learned potentials relaxed some other structures of this formula and put them higher, and DFT didn't calculate them, so one may still be lower."]}, "run_times": {"this_property": ["r²SCAN single point with independent-particle optics (6 atoms, 726 k-points, 73 bands, k·p interpolation between the k-points): 43 s on 4 vCPUs (AMD EPYC)."]}}